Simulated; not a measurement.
{"formula": "Ho3FeB7", "space_group": "Cmcm", "property": "orbital make-up of the electronic states", "method": {"name": "r²SCAN, with Löwdin's projections of the states", "program": "our DFT code", "known_error": "In our tests on 61 crystals, our DFT code and VASP agreed within 0.05 eV on a centre and 1 point on a share nine times in ten, but another choice of orbitals often changes a share by 10 to 60% of itself, and typically moves a centre by 0.1 eV, or by 0.3 for an early metal's d and 0.7 for a metal's p."}, "notes": ["Our DFT code projects the states on free atoms' orbitals, made orthogonal by Löwdin's method, and our own script averages over energy, so counts and shares are approximate.", "A shell's centre is the mean energy of the middle 80% of its filled states, over all its element's atoms, and its marks are the means around their 10% and 90% points. Its count includes its share of the bonds, so a formally empty shell has one too.", "Energies are from the Fermi level, and states are counted down to −12 eV, or −17 for Ho 5d and B 2p. A shell may have gaps between its marks, so its centre is a mean and needn't be a level. Weight in a distant band can pull a mark far out, and the centre too.", "Densities of states are of both spins, and are converged to about 5%, except beside narrow peaks and in dips. Those at the Fermi level are averaged over about 0.1 eV, so beside a steep edge they take in its tail.", "The rest of the states lies in shells that aren't named, such as most elements' outer s, or in no orbital, as between the atoms. Most metals' empty p shells aren't projected on, so their neighbours' counts and shares take in part of that weight.", "The d shell of Ho is wide enough to take in part of the neighbours' states, so its weight in the filled states and at the Fermi level can be too high.", "The remaining notes are on the crystal's structure and ground state.", "Ho is calculated as trivalent, with its 4f electrons held in the core, so their moment and levels are left out. Its PAW file is pslibrary's, regenerated with an added f projector that was set by agreement with VASP."], "caution": "The crystal's structure or ground state is in some doubt; see the notes after the results.", "values": {"filled_shells": {"Ho 5d": {"electrons_per_atom": 2.1, "centre_eV": -3.41, "lower_mark_eV": -8.8, "upper_mark_eV": -0.6}, "Fe 3d": {"electrons_per_atom": 6.7, "centre_eV": -2.17, "lower_mark_eV": -4.6, "upper_mark_eV": -1.0}, "B 2p": {"electrons_per_atom": 2.5, "centre_eV": -4.01, "lower_mark_eV": -8.6, "upper_mark_eV": -1.5}}, "states_at_the_fermi_level_per_eV_per_atom": 0.19, "mean_states_per_eV_per_atom_in_ranges_from_the_fermi_level": {"−1.5 to 0 eV": 0.32, "−0.3 to 0 eV": 0.24, "0 to 0.3 eV": 0.2, "0 to 1.5 eV": 0.31}, "shares_at_the_fermi_level_percent": {"Ho 5d": 50, "B 2p": 24, "Fe 3d": 21, "the rest": 6}, "states_at_the_fermi_level_per_eV_per_atom_of_its_element": {"Ho 5d": 0.35, "Fe 3d": 0.43, "B 2p": 0.07}}, "structure": {"cell": {"a": 3.393, "b": 15.6, "c": 9.25}, "sites": [["Ho", "4c", 0, 0.2431, 0.25], ["Ho", "8f", 0, 0.1048, 0.5601], ["Fe", "4c", 0, 0.0541, 0.25], ["B", "4c", 0, 0.4591, 0.25], ["B", "8f", 0, 0.2726, 0.5328], ["B", "8f", 0, 0.3701, 0.6532], ["B", "8f", 0, 0.4784, 0.5991]], "relaxed_in": "r²SCAN", "starting_structure": "a calculated one from the Materials Project"}, "ground_state": {"method": "r²SCAN", "program": "our DFT code", "energy_above_hull_meV_per_atom": 0, "magnetic_order_without_4f_moments": "ferromagnetic", "kind_of_order_is_decided_in_this_method": false}, "notes_on_the_results": {"notes": ["Within 1.5 eV of the Fermi level the density of states, per eV and atom and averaged over about 0.1 eV, is highest (0.64) at the lower end of that range. Within 1.5 eV of the Fermi level it is lowest (0.18) at −0.40 eV.", "The remaining notes are on the crystal's structure and ground state.", "The magnetic order is undecided, since the lowest states are too close to rank with confidence. DFT often gives a metal weak moments, outside its 4f shells, that the real one lacks, so this one's may not be real."]}, "run_times": {"this_property": ["Our DFT code, r²SCAN single point with density of states (22 atoms, 484 k-points, 2,800-point k-mesh for the density of states, spin-polarised): 3.3 min on 16 vCPUs (AMD EPYC)."]}}